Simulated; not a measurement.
{"formula": "Sn8Sb4Te3", "space_group": "C2/m", "property": "relaxed structure and formation energy", "method": {"name": "r²SCAN+rVV10", "program": "dft"}, "notes": ["A learned potential took the relaxation's first steps, and DFT finished it. No distortion of lower symmetry was looked for, except any that an order of spins or orbitals brings, so the crystal may be unstable against one.", "The values with spin–orbit coupling rest on a further run, with no atom moved. All the others leave it out.", "The hull is built from a list of measured and predicted phases of these elements, in the same method. Most of those were relaxed by a learned potential and then loosely by DFT, which in a few left the potential's cell as it was.", "The states at the Fermi level are averaged over about 0.1 eV.", "A label such as Sn1 counts that element's sites, in the structure's order.", "The formation energy is relative to grey Sn, rhombohedral Sb and trigonal Te.", "Our list of phases has no other structure of this formula, so none was compared."], "structure": {"cell": {"a": 12.321, "b": 12.291, "c": 8.714, "beta": 134.58}, "sites": [["Sn", "4g", 0, 0.2454, 0], ["Sn", "4h", 0, 0.2494, 0.5], ["Sn", "4i", 0.2449, 0, 0.4924], ["Sn", "4i", 0.2519, 0, 0.0115], ["Sb", "2a", 0, 0, 0], ["Sb", "2d", 0, 0.5, 0.5], ["Sb", "4e", 0.25, 0.25, 0], ["Te", "2b", 0, 0.5, 0], ["Te", "4f", 0.25, 0.25, 0.5]], "relaxed_in": "r²SCAN+rVV10", "before_relaxation": {"source": "a calculated one from the Alexandria database", "space_group": "C2/m", "cell": {"a": 12.535, "b": 12.449, "c": 8.839, "beta": 134.75}, "sites": [["Sn", "4g", 0, 0.2457, 0], ["Sn", "4h", 0, 0.2526, 0.5], ["Sn", "4i", 0.2502, 0, 0.4927], ["Sn", "4i", 0.2523, 0, 0.0134], ["Sb", "2a", 0, 0, 0], ["Sb", "2d", 0, 0.5, 0.5], ["Sb", "4e", 0.25, 0.25, 0], ["Te", "2b", 0, 0.5, 0], ["Te", "4f", 0.25, 0.25, 0.5]]}}, "values": {"formation_energy_eV_per_atom": -0.026, "energy_above_hull_meV_per_atom": 95, "cohesive_energy_eV_per_atom": 3.12, "band_gap_eV": 0.0, "states_at_fermi_level_per_eV_per_atom": 0.46, "unenhanced_sommerfeld_coefficient_mJ_per_K2_per_mol_of_atoms": 1.07, "density_g_per_cm3": 6.43, "volume_Å3_per_atom": 31.33, "magnetic_order": "none", "formation_energy_with_spin_orbit_eV_per_atom": -0.02, "band_gap_with_spin_orbit_eV": 0.0, "states_at_fermi_level_with_spin_orbit_per_eV_per_atom": 0.46, "dimensions_of_bonding": 3, "is_polar": false, "nearest_neighbours_Å": {"Sn–Sb": 3.02, "Sn–Te": 3.07}, "neighbours": {"Sn1": "3 Sb (1 at 3.02 and 2 at 3.08 Å) and 3 Te (2 at 3.10 and 1 at 3.13 Å)", "Sn2": "3 Sb (1 at 3.08 and 2 at 3.10 Å) and 2 Te at 3.08 Å", "Sn3": "2 Sb at 3.06 and 3.10 Å and 3 Te (2 at 3.07 and 1 at 3.15 Å) [SnTe₃, flat, with angles of 89 and 178°]", "Sn4": "4 Sb (2 at 3.03 and 2 at 3.07 Å) and 1 Te at 3.13 Å", "Sb1": "6 Sn (2 at 3.02, 2 at 3.03 and 2 at 3.06 Å) [octahedron]", "Sb2 and Sb3": "6 Sn at 3.03 to 3.10 Å [octahedron]", "Te1": "6 Sn (4 at 3.13 and 2 at 3.15 Å) [TeSn₆ octahedron]", "Te2": "6 Sn (2 at 3.07, 2 at 3.08 and 2 at 3.10 Å) [TeSn₆ octahedron]"}, "lowest_mixture_of_other_formulas": [{"formula": "SnSb", "space_group": "C2/m", "share_of_atoms": 0.533, "formation_energy_eV_per_atom": -0.014, "structure_is_by_analogy": true}, {"formula": "SnTe", "space_group": "Fm-3m", "share_of_atoms": 0.4, "formation_energy_eV_per_atom": -0.283, "structure_is_from": "the Materials Project"}, {"formula": "Sn", "share_of_atoms": 0.067}], "energy_above_that_mixture_meV_per_atom": 95}, "notes_on_the_results": {"notes": ["Through their 3 Te, Sn1 and Sn3 each share edges with 2 Sn, and corners with 11 Sn (Sn–Te–Sn 88 to 180°). Through its 2 Te, Sn2 shares corners with 10 Sn (Sn–Te–Sn 90 to 180°). Through its 1 Te, Sn4 shares corners with 5 Sn (Sn–Te–Sn 89 to 180°). That count leaves out Sb.", "No lower state came from starting with parallel or opposed spins."], "on_the_method": {"known_error": "On compounds with a large volume per atom in our tests, it missed measured formation enthalpies by 0.06 eV per atom and volumes by 1.7% on average. Its competing phases and elements may have used any of our builds. Put on one zero, their energies agreed within 0.13 meV per atom in nine of ten, but about one magnetic run in fifty ended in another state."}}, "run_times": {"relaxation_and_ground_state": ["The learned potential PET-MAD, first guess at the structure, which DFT may not use (15 atoms): 14 s on 4 vCPUs (AMD EPYC).", "r²SCAN+rVV10 single point, 10 runs: from 10 s (15 atoms, 4×4×4 k-mesh, light settings) to 34 s (30 atoms, 32 k-points, spin-polarised, light settings) on 16 vCPUs, summing to 3.6 min.", "r²SCAN+rVV10 relaxation, 2 runs (15 atoms): 25 s (75 k-points, 6 steps) and 66 s (192 k-points, 5 steps) on 16 vCPUs (Intel Xeon).", "r²SCAN+rVV10 single point with band energies (15 atoms, 5×5×5 k-mesh, bands at 150 k-points): 36 s on 16 vCPUs (Intel Xeon).", "r²SCAN+rVV10 single point with density of states (15 atoms, 48 k-points, 384-point k-mesh for the density of states): 36 s on 16 vCPUs (Intel Xeon).", "r²SCAN+rVV10+SOC single point with density of states (15 atoms, 48 k-points, 384-point k-mesh for the density of states): 59 s on 16 vCPUs (Intel Xeon).", "Together these used 2.0 vCPU-hours."]}}